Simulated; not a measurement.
{"formula": "Zr6RuZn", "space_group": "I4/mmm", "property": "electric field gradients and quadrupole couplings", "method": {"name": "r²SCAN", "program": "dft", "known_error": "In our tests on 74 crystals, 83 quadrupole couplings of various elements lay typically 10% from the measured ones, and within 25% four times in five, though small ones can be far off."}, "notes": ["The gradients are for atoms at rest. Vzz is the tensor's principal value of largest size. A coupling is the size of eQVzz/h, for the isotope's tabulated quadrupole moment Q (Stone, IAEA, INDC(NDS)-0833, 2021). A site's number counts its element's sites in the structure's order."], "caution": "Some of these results are doubtful; see the notes after them.", "values": {"sites": {"Zr1": {"Vzz_1e21_V_per_m2": 2.23, "asymmetry": 0.0, "isotope": "91Zr", "quadrupole_coupling_size_MHz": 9.49, "highest_NQR_line_MHz": 2.85}, "Zr2": {"Vzz_1e21_V_per_m2": -2.0, "asymmetry": 0.29, "isotope": "91Zr", "quadrupole_coupling_size_MHz": 8.5, "highest_NQR_line_MHz": 2.51}, "Ru": {"Vzz_1e21_V_per_m2": -1.63, "asymmetry": 0.0, "isotope": "101Ru", "quadrupole_coupling_size_MHz": 18.2, "highest_NQR_line_MHz": 5.45}, "Zn": {"Vzz_1e21_V_per_m2": -2.91, "asymmetry": 0.0, "Vzz_axis": "along c", "isotope": "67Zn", "quadrupole_coupling_size_MHz": 8.6, "highest_NQR_line_MHz": 2.58}}}, "structure": {"cell": {"a": 4.635, "c": 15.257}, "sites": [["Zr", "4e", 0, 0, 0.2499], ["Zr", "8g", 0, 0.5, 0.1096], ["Ru", "2a", 0, 0, 0], ["Zn", "2b", 0, 0, 0.5]], "relaxed_in": "r²SCAN", "starting_structure": "a calculated one from the Alexandria database"}, "ground_state": {"method": "r²SCAN", "program": "dft", "energy_above_hull_meV_per_atom": 45, "magnetic_order": "none"}, "notes_on_the_results": {"notes": ["At Zr1, Zr2 and Ru, a coarser mesh of k-points may change the gradient by up to a quarter, or by 0.04 × 10²¹ V/m² where it is small."]}, "run_times": {"this_property": ["r²SCAN single point with electric field gradients (8 atoms, 2,700 k-points): 14 s on 16 vCPUs (AMD EPYC).", "r²SCAN single point with electric field gradients (8 atoms, 1,125 k-points): 24 s on 4 vCPUs (AMD EPYC).", "Together these used 5.3 vCPU-minutes."]}}